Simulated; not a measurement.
{"formula": "GeVO4", "space_group": "Cmmm", "property": "electronic permittivity and Born charges", "method": {"name": "HSE06 perturbation theory, with the ions held, on the structure from r²SCAN+U (U = 1 eV on V), in its magnetic order", "program": "dft", "known_error": "In our tests of HSE06 on 15 magnetic insulators, beside four in which it gave no value or didn't finish, the electronic permittivity was typically 6% from the measured one, and no crystal's mean error was much over 10%, except in two compounds of Eu, whose values were 20 and 51% too high."}, "notes": ["The indices and the reflectance, at normal incidence, hold well below the gap and above the vibrations, and the polarisability is by Clausius and Mossotti's relation. A single permittivity is a mean over directions, and the single index and the reflectance follow from the mean electronic permittivity. The principal indices are listed lowest first, and the birefringence is their spread.", "Tensors have x along a and y in the plane of a and b, and a Born tensor is that of the atom at its site's listed position, with a row for each direction of the field. An element's sites are numbered in the structure's order.", "The structure's stability wasn't tested in HSE06.", "The remaining notes are on the crystal's structure and ground state.", "r²SCAN+U can choose the wrong magnetic order, or give one to a crystal that really has none.", "A U can give moments to a compound with one d electron that really has none, as it does the metal SrVO₃, and VO₂, whose ions really pair."], "caution": "Some of these results are doubtful; see the notes after them.", "structure": {"cell": {"a": 6.27, "b": 6.276, "c": 2.913}, "sites": [["Ge", "2a", 0, 0, 0], ["V", "2c", 0.5, 0, 0.5], ["O", "4g", 0.2986, 0, 0], ["O", "4j", 0, 0.1958, 0.5]], "relaxed_in": "r²SCAN+U (U = 1 eV on V)", "starting_structure": "a calculated one from the Open Quantum Materials Database"}, "values": {"electronic_permittivity": 5.44, "refractive_index": 2.33, "principal_refractive_indices": [2.173, 2.363, 2.452], "birefringence": 0.279, "reflectance_below_the_gap": 0.16, "electronic_polarisability_Å3_per_formula_unit": 8.17, "electronic_permittivity_tensor": [[4.72, 0, 0], [0, 5.59, 0], [0, 0, 6.01]], "born_charges_e": [{"site": "Ge", "mean": 5.0, "tensor": [[5.38, 0, 0], [0, 5.15, 0], [0, 0, 4.47]]}, {"site": "V", "mean": 5.53, "tensor": [[3.38, 0, 0], [0, 6.44, 0], [0, 0, 6.77]]}, {"site": "O1", "mean": -2.55, "tensor": [[-2.97, 0, 0], [0, -1.43, 0], [0, 0, -3.26]]}, {"site": "O2", "mean": -2.71, "tensor": [[-1.41, 0, 0], [0, -4.37, 0], [0, 0, -2.36]]}]}, "ground_state": {"method": "r²SCAN+U", "program": "dft", "energy_above_hull_meV_per_atom": 4, "magnetic_order": "antiferromagnetic"}, "notes_on_the_results": {"notes": ["Where the gap without exact exchange is narrow or closed, as it is here, HSE06's electronic permittivity can be far off."]}, "run_times": {"this_property": ["HSE06 single point (12 atoms, 4×4×4 k-mesh, spin-polarised): 49 s on 16 vCPUs (AMD EPYC).", "HSE06 DFPT permittivity and Born charges with their ground state (12 atoms, 4×4×4 k-mesh, spin-polarised): 8.2 min on 16 vCPUs (AMD EPYC).", "Together these used 2.4 vCPU-hours."]}}